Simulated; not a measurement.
{"formula": "WNi6Ag", "space_group": "P4/mmm", "property": "electric field gradients and quadrupole couplings", "method": {"name": "r²SCAN", "program": "our DFT code", "known_error": "In our tests on 74 crystals, none a known magnet or with a U, 83 quadrupole couplings lay typically 10% from the measured ones, but small ones can be far off, and in four salts with nearly degenerate d orbitals Fe's Mössbauer splittings were mostly 1.6 to 3 times too large."}, "notes": ["The gradients are for atoms at rest. Vzz is the tensor's principal value of largest size. A coupling is the size of eQVzz/h, for the isotope's tabulated quadrupole moment Q (Stone, IAEA, INDC(NDS)-0833, 2021). A site's number counts its element's sites in the structure's order.", "Spin–orbit coupling is left out, which can move the gradients at and beside W. In our tests it moved some heavy elements' by next to nothing, and Bi's in Bi₂Se₃ by over half.", "We haven't compared a gradient at W with measurement, so the known error doesn't cover it.", "The gradients are those of the magnetic state, whose order, uneven filling of the orbitals or slight distortion can give a site a gradient or an asymmetry that the structure's symmetry forbids. Where it makes a site's atoms differ, the largest is given. An NQR line leaves out the hyperfine field of that order, which would split it."], "caution": "Some of these results are doubtful; see the notes after them.", "structure": {"cell": {"a": 3.62, "c": 7.212}, "sites": [["W", "1a", 0, 0, 0], ["Ni", "1c", 0.5, 0.5, 0], ["Ni", "1d", 0.5, 0.5, 0.5], ["Ni", "4i", 0, 0.5, 0.2381], ["Ag", "1b", 0, 0, 0.5]], "relaxed_in": "r²SCAN", "starting_structure": "a guess, made by putting other elements into a known structure and scaling its cell"}, "values": {"sites": {"W": {"Vzz_1e21_V_per_m2": 0.96, "asymmetry": 0.0}, "Ni1": {"Vzz_1e21_V_per_m2": -3.98, "asymmetry": 0.0, "Vzz_axis": "along c", "isotope": "61Ni", "quadrupole_coupling_size_MHz": 15.6, "highest_NQR_line_MHz": 7.8}, "Ni2": {"Vzz_1e21_V_per_m2": 1.61, "asymmetry": 0.0, "Vzz_axis": "along c", "isotope": "61Ni", "quadrupole_coupling_size_MHz": 6.32, "highest_NQR_line_MHz": 3.16}, "Ni3": {"Vzz_1e21_V_per_m2": -2.46, "asymmetry": 0.54, "Vzz_axis": "at right angles to c", "isotope": "61Ni", "quadrupole_coupling_size_MHz": 9.64, "highest_NQR_line_MHz": 5.05}, "Ag": {"Vzz_1e21_V_per_m2": 1.19, "asymmetry": 0.0}}}, "ground_state": {"method": "r²SCAN", "program": "our DFT code", "energy_above_hull_meV_per_atom": 104, "magnetic_order": "antiferromagnetic", "kind_of_order_is_decided_in_this_method": false}, "notes_on_the_results": {"notes": ["By Löwdin's projections, Ni1's d orbitals hold 8.82 electrons, and dxy + dx²−y² − (dxz + dyz)/2 − dz² is −0.12, with z along the axis of Vzz; Ni2's d orbitals hold 8.92 electrons, and dxy + dx²−y² − (dxz + dyz)/2 − dz² is +0.05, with z along the axis of Vzz; Ni3's d orbitals hold 8.85 electrons, and dxy + dx²−y² − (dxz + dyz)/2 − dz² is −0.06, with z along the axis of Vzz. These counts move charge from anions to cations, so they compare only between sites with like neighbours, and to about 0.03 electron. A positive imbalance makes Vzz more positive, but uneven p orbitals, which aren't counted, often outweigh it.", "The gradient at Ni1, Ni2 and Ni3 is less sure than the known error says. In our repeats of gradients over 0.3 × 10²¹ V/m² that passed our other checks, our DFT code's and VASP's sizes differed by over a quarter at 17 of 48 sites of Ni and 12 of 44 of Ir, against 4% of all others.", "At W and Ag, a coarser mesh of k-points may change the gradient by up to a quarter, or by 0.04 × 10²¹ V/m² where it is small.", "The remaining notes are on the crystal's structure and ground state.", "The magnetic order is undecided, since the lowest states are too close to rank with confidence. Only some starts reach its moments, and DFT often gives such a metal moments that the real one lacks, so this one's may not be real."]}, "run_times": {"this_property": ["Our DFT code, r²SCAN single point with electric field gradients, 2 runs (16 atoms, spin-polarised): 38 s (490 k-points) and 50 s (972 k-points) on 16 vCPUs (AMD EPYC).", "Our DFT code, r²SCAN single point (16 atoms, 490 k-points, spin-polarised): 42 s on 16 vCPUs (AMD EPYC).", "Together these used 35 vCPU-minutes."]}}